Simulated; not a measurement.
{"formula": "Ti4CoNi3", "space_group": "Pmma", "property": "Bader charges", "method": {"name": "r²SCAN, with Bader's analysis of the density", "program": "our DFT code", "known_error": "In our tests on over 100 crystals, our DFT code's and VASP's mean charges of an element differed by 0.01 e in the median, and by about 0.3 e at most, in perchlorates, where our DFT code's match a calculation with all the electrons."}, "notes": ["A Bader charge is not an oxidation state: in a salt it's usually smaller, and in an alloy it also counts how the atoms share the space.", "Our own script averages the atoms' charges, and gives any maximum of the density on a bond between two like atoms of a non-metal or metalloid to those atoms.", "Electrons between the atoms, as in an electride, count as an atom's unless the density has a maximum there.", "The remaining notes are on the crystal's structure and ground state.", "r²SCAN puts the magnetic metals Cr, Fe and Co too low in energy beside many of their compounds, so one that has been made can seem unstable, most of all where that element is among its competing phases.", "r²SCAN can give a metal moments that are too large, or that the real one lacks, and can choose the wrong order."], "values": {"mean_charges_e": {"Ti": 1.3, "Co": -1.26, "Ni": -1.32}, "mean_basin_volumes_Å3": {"Ti": 10.1, "Co": 16.7, "Ni": 16.6}}, "structure": {"cell": {"a": 8.475, "b": 5.89, "c": 4.291}, "sites": [["Ti", "4g", 0, 0.2488, 0], ["Ti", "4k", 0.25, 0.2482, 0.4733], ["Co", "2c", 0, 0, 0.5], ["Ni", "2d", 0, 0.5, 0.5], ["Ni", "2e", 0.25, 0, 0.9554], ["Ni", "2f", 0.25, 0.5, 0.948]], "relaxed_in": "r²SCAN", "starting_structure": "a calculated one from the Alexandria database"}, "ground_state": {"method": "r²SCAN", "program": "our DFT code", "energy_above_hull_meV_per_atom": 59, "magnetic_order": "ferrimagnetic"}, "run_times": {"this_property": ["Our DFT code, r²SCAN single point with Bader charges (16 atoms, 480 k-points, spin-polarised): 2.4 min on 16 vCPUs (Intel Xeon)."]}}